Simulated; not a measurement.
{"formula": "Sc7Sn3C2", "space_group": "Cmmm", "property": "Bader charges", "method": {"name": "r²SCAN, with Bader's analysis of the density", "program": "our DFT code", "known_error": "In our tests on over 100 crystals, our DFT code's and VASP's mean charges of an element differed by 0.01 e in the median, and by about 0.3 e at most, in perchlorates, where our DFT code's match a calculation with all the electrons."}, "notes": ["Sites are numbered by element in the order of the structure's list, and are given only where an element's atoms differ by 0.05 e or more.", "A Bader charge is not an oxidation state: in a salt it's usually smaller, and in an alloy it also counts how the atoms share the space.", "Our own script averages the atoms' charges, and gives any maximum of the density on a bond between two like atoms of a non-metal or metalloid to those atoms.", "Electrons between the atoms, as in an electride, count as an atom's unless the density has a maximum there.", "The values leave out spin–orbit coupling."], "structure": {"cell": {"a": 4.518, "b": 23.07, "c": 4.456}, "sites": [["Sc", "2a", 0, 0, 0], ["Sc", "4i", 0, 0.1977, 0], ["Sc", "4i", 0, 0.4005, 0], ["Sc", "4j", 0, 0.0969, 0.5], ["Sn", "2c", 0.5, 0, 0.5], ["Sn", "4j", 0, 0.3091, 0.5], ["C", "4i", 0, 0.0986, 0]], "relaxed_in": "r²SCAN", "starting_structure": "a calculated one from the Alexandria database"}, "values": {"mean_charges_e": {"Sc": 1.51, "Sn": -1.96, "C": -2.33}, "charges_of_unlike_sites_e": {"Sc1": 1.52, "Sc2": 1.46, "Sc3": 1.54, "Sc4": 1.52, "Sn1": -2.17, "Sn2": -1.86}, "mean_basin_volumes_Å3": {"Sc": 11.9, "Sn": 38.3, "C": 17.2}}, "ground_state": {"method": "r²SCAN", "program": "our DFT code", "energy_above_hull_meV_per_atom": 41, "magnetic_order": "none"}, "run_times": {"this_property": ["Our DFT code, r²SCAN single point with Bader charges (12 atoms, 432 k-points): 12 s on 16 vCPUs (AMD EPYC)."]}}